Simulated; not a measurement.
{"formula": "ZrTi3N4", "space_group": "Pm-3m", "property": "dilute substitutional solute", "of": {"solute": "O", "on_the_site_of": "N"}, "method": {"name": "r²SCAN supercell, relaxed in a fixed cell and corrected for its strain", "program": "dft", "known_error": "In pure non-magnetic metals, plain r²SCAN missed 22 measured heats of solution by 0.13 eV on average and up to 0.5, 32 changes of volume by 0.6 Å³ and up to 3.8, with transition metals' the worst, and 18 bindings with a vacancy by 0.07 eV and up to 0.2, and all three heats at saturation were 0.3 to 0.7 eV too high; no compound was checked."}, "notes": ["One atom of O took the place of one of N in a supercell of 72 atoms that repeats every 9.7 Å, and the atoms were relaxed in the fixed cell. Each of two unlike sites was calculated.", "No site between the atoms was calculated. Each relaxation kept its starting symmetry, so a lower form with less would have been missed. Zero-point motion and the entropy of vibrations are left out.", "Only the kinds of vacancy beside the solute were calculated, and the host's commonest may be another.", "An element's sites are numbered in the order in which the structure lists them."], "structure": {"cell": {"a": 4.343}, "sites": [["Zr", "1a", 0, 0, 0], ["Ti", "3c", 0, 0.5, 0.5], ["N", "1b", 0.5, 0.5, 0.5], ["N", "3d", 0.5, 0, 0]], "relaxed_in": "r²SCAN", "starting_structure": "an ordered model of a disordered alloy, made by putting other elements into a structure from the Materials Project or the Crystallography Open Database and relaxing it with the learned potential PET-OMat"}, "values": {"replaces": "N", "site": ["N", "1b", 0.5, 0.5, 0.5], "heat_of_solution_from_its_element_eV": -4.83, "chemical_potential_of_the_replaced_atom_for_that_heat_from_its_element_eV": -2.92, "heat_of_solution_at_saturation_eV": 0.29, "change_of_volume_Å3_per_solute_atom": 1.7, "strongest_binding_with_a_neighbouring_vacancy_that_is_not_rare_at_that_chemical_potential_eV": -0.13, "that_vacancy_is_of": "N"}, "ground_state": {"method": "r²SCAN", "program": "dft", "energy_above_hull_meV_per_atom": 74, "magnetic_order": "none"}, "notes_on_the_results": {"notes": ["Its heat of solution on N1 is −4.83 eV, counted from O₂ molecules, so dissolving it gives off heat. That is for the growth of the host that favours the solute most, with a chemical potential, counted from the element at 0 K, of −2.92 eV for N, in equilibrium with solid ZrN from our own calculations and solid Ti₆N₅ from Alexandria. It would be −4.66 eV on N2. At saturation the heat on N1 is 0.29 eV, with chemical potentials, counted from the elements at 0 K, of −5.12 eV for O and −2.92 eV for N, in equilibrium with solid ZrN from our own calculations, solid Ti₆N₅ from Alexandria and solid ZrO₂ from the Materials Project. That heat depends on how stable solid ZrN and solid Ti₆N₅ really are, for which only a predicted structure was used. The higher that is, the less dissolves there. The other elements' sites weren't calculated, and may be cheaper. The host lies 74 meV per atom above its competing phases, which set the chemical potentials. Its own atoms' are on average that much higher, and one element's may be several times that, which would shift the heats.", "Relaxing moves the nearest atoms: 6 Ti by 0.13 Å outwards on average. By the cell's stress and the host's bulk modulus, each atom of O would swell the crystal by 1.7 Å³, or 16% of a mean atom's volume. No moment was put on the solute.", "Its binding energy with a vacancy of N2 at 3.07 Å is −0.13 eV, so they repel. There the O, which is on N1, moves 0.04 Å away from the empty site. With other neighbours it is 0.34 eV for Ti at 2.17 Å. Each is counted from the solute and the vacancy in cells of their own, with every cell corrected for its strain. A lone vacancy takes 0.23 eV on N2 and 1.62 eV on Ti, in the growth for which the heat of solution is given. A kind that takes over 0.3 eV more than the cheapest is rare, and its binding doesn't count."]}, "run_times": {"this_property": ["Choice of a supercell: 3 s on 16 vCPUs (AMD EPYC).", "r²SCAN single point (8 atoms, 1,944 k-points): 72 s on 4 vCPUs (AMD EPYC).", "r²SCAN single point, 14 runs: from 25 s (8 atoms, 1,944 k-points) to 9.7 min (71 atoms, 6×6×6 k-mesh) on 16 vCPUs, summing to 39 min.", "r²SCAN relaxation in a fixed cell, 12 runs (3×3×3 k-mesh): from 24 s (72 atoms, 5 steps) to 1.7 min (71 atoms, 7 steps) on 16 vCPUs (AMD EPYC), summing to 13 min.", "Together these used 14 vCPU-hours.", "Its runs, timed or not, include those on the perfect crystal, but not any shared ones behind its elements' energies and its competing phases."]}}